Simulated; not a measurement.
{"conductor": "NbP (TaAs type)", "space_group": "I4_1md (109)", "shape": "a free-standing wire along [100]", "atoms_in_the_bare_cut's_repeat": "Nb5P5", "nominal_diameter_nm_at_r²SCAN's_lattice": 0.78, "series": ["The wires of NbP (TaAs type) along [100]", "Conductors' bare wires of about 0.8 nm in diameter"], "about": "The ballistic conductance counts the channels that are open along the current, with the atoms at rest. It's the most that this perfect periodic structure could pass, with ideal contacts, and isn't a resistivity: a real line conducts far less once it's longer than a mean free path, and roughness can scatter its surface's states most.", "method": "Plane-wave PAW DFT in VASP, in r²SCAN, PBEsol, RPBE and PBEsol+SOC, at 450 eV, with the datasets P and Nb_pv, about 11 Å of vacuum and no dipole correction. The structure is r²SCAN's, and in PBEsol and RPBE it's scaled evenly to that method's own bulk volume, without being relaxed again. PBEsol+SOC adds spin–orbit coupling to PBEsol's converged potential, without further self-consistency. The self-consistent run, which gives the work function, has a Gaussian smearing of 0.06 eV, and k-points that span 60 Å or more. In its fixed potential we took the bands and their slopes at 112 k-points in r²SCAN, on a mesh that is 9 times as fine near the Fermi level. Our own script then continued each level linearly across its cell of that mesh, found the chemical potential at 300 K, and averaged the number of open channels over the electrons' energies. The bulk's values are calculated likewise, along the same direction, with our tests' finer mesh and shorter step, which may still leave them a few per cent too high. The nominal diameter and cross-section are those of a cylinder that holds the conductor's atoms at the bulk's mean volume for an atom. The excess energy is at 0 K, over as much of the bulk crystal as its atoms make. 1 fΩ m² is 10⁻¹⁵ Ω m², and one quantum is 77.5 µS.", "structure_found_by": "Of the round cuts of about this diameter through the crystal, we took the one that breaks the fewest bonds for its girth and keeps near the formula, by a count of bonds and not by DFT. It keeps r²SCAN's bulk lattice along its axis, in the shortest repeat. PBEsol relaxed all its atoms, both as cut and from a shaken start with no symmetry. The shaken one ended no lower, to within 5 meV, so r²SCAN then relaxed the other. Longer repeats and other packings weren't searched, so it needn't be the lowest form, and a real wire might reconstruct or break up. r²SCAN's relaxation has 0.1 eV of smearing, and k-points that span 40 Å or more. With those it also tried a start with parallel moments and one with mixed signs. No moment of 0.1 μB stayed that lowers the cell by 3 meV, so the final runs start with no spin. r²SCAN was also searched again with its final run's settings, from parallel and mixed moments, and the lowest settled state is taken if it's over 3 meV lower, in that method alone and with no further relaxation.", "tests": "Our sums gave free electrons' exact conductance within 1% in one, two and three dimensions, but they can miscount at a node or a small gap, usually upwards, unless the mesh there is very fine. Several metals' bulk conductances are within about 1% of those that a second code, our DFT code, gave by another method, and CoSi's and CuAl2's within 3%. A finer mesh moved most tested bulks' by at most about 1%. In six wires, of Cu, Ru, Mo, NiAl, CoSi and NbAs, a cutoff of 600 eV, 5 Å more vacuum or denser k-points in the self-consistent run moved r²SCAN's conductance by at most 1.3%, its excess energy by 0.2% and its work function by 0.09 eV (2%). Two other settings matter more. ", "lab_check": "The conductance hasn't been checked against measurements. The work functions missed our check, on 24 clean faces of ten elements, in films of 1.5 nm or more, against Derry, Kern and Worth's recommended values (as arXiv:1902.07811 quotes them). On average r²SCAN's were 0.28 eV (5.9%) off, PBEsol's 0.20 eV (4.2%) and RPBE's 0.41 eV (8.7%), mostly too low, where our mark was 5%. Their changes between faces were 38 to 43% off, against a mark of 35%, though about 89% had the right sign.", "results": {"r²SCAN": {"ballistic_conductance_along": {"[100]": {"in_quanta_of_2e2_over_h": 3.37, "per_area_of_the_cross_section_per_fOhm_m2": 0.544, "the_bulk's_per_fOhm_m2": 0.0568, "over_the_bulk's": 9.58, "quanta_with_the_chemical_potential_shifted_by_eV": {"-0.2": 4.41, "-0.1": 2.47, "+0.1": 3.98, "+0.2": 4.01}, "conductivity_over_the_bulk's_if_all_states_had_one_lifetime": 8.27}}, "density_of_states_at_the_chemical_potential_per_eV_and_atom_of_the_conductor": 0.455, "the_bulk's_density_of_states": 0.0444, "work_function_eV": 4.18, "excess_energy_eV_per_atom": 1.038, "excess_energy_per_nominal_surface_J_m2": 2.02}, "PBEsol": {"lengths_scaled_by": 0.9912, "ballistic_conductance_along": {"[100]": {"in_quanta_of_2e2_over_h": 3.32, "per_area_of_the_cross_section_per_fOhm_m2": 0.545, "the_bulk's_per_fOhm_m2": 0.0604, "over_the_bulk's": 9.02, "quanta_with_the_chemical_potential_shifted_by_eV": {"-0.2": 4.46, "-0.1": 2.72, "+0.1": 3.98, "+0.2": 3.99}, "conductivity_over_the_bulk's_if_all_states_had_one_lifetime": 7.91}}, "density_of_states_at_the_chemical_potential_per_eV_and_atom_of_the_conductor": 0.441, "the_bulk's_density_of_states": 0.0478, "work_function_eV": 4.29, "excess_energy_eV_per_atom": 1.128, "excess_energy_per_nominal_surface_J_m2": 2.23}, "RPBE": {"lengths_scaled_by": 1.0047, "ballistic_conductance_along": {"[100]": {"in_quanta_of_2e2_over_h": 3.45, "per_area_of_the_cross_section_per_fOhm_m2": 0.551, "the_bulk's_per_fOhm_m2": 0.0584, "over_the_bulk's": 9.44, "quanta_with_the_chemical_potential_shifted_by_eV": {"-0.2": 4.74, "-0.1": 3.06, "+0.1": 3.98, "+0.2": 4.01}, "conductivity_over_the_bulk's_if_all_states_had_one_lifetime": 8.33}}, "density_of_states_at_the_chemical_potential_per_eV_and_atom_of_the_conductor": 0.483, "the_bulk's_density_of_states": 0.0503, "work_function_eV": 4.08, "excess_energy_eV_per_atom": 0.891, "excess_energy_per_nominal_surface_J_m2": 1.72}, "PBEsol+SOC": {"lengths_scaled_by": 0.9912, "ballistic_conductance_along": {"[100]": {"in_quanta_of_2e2_over_h": 3.28, "per_area_of_the_cross_section_per_fOhm_m2": 0.538, "the_bulk's_per_fOhm_m2": 0.054, "over_the_bulk's": 9.97, "quanta_with_the_chemical_potential_shifted_by_eV": {"-0.2": 4.43, "-0.1": 2.73, "+0.1": 3.97, "+0.2": 4.01}, "conductivity_over_the_bulk's_if_all_states_had_one_lifetime": 9.09}}, "density_of_states_at_the_chemical_potential_per_eV_and_atom_of_the_conductor": 0.441, "the_bulk's_density_of_states": 0.0472}}, "agreement_on_the_conductance_per_area": {"[100]": {"range_across_methods_as_percent_of_their_mean": 2, "it_is": "above the bulk's in every method"}}, "inside_the_wire": {"about": "In r²SCAN. The shares of the conductance along [100] weigh each state by its projections on the atoms' spheres, which favour d orbitals.", "a_bond_joins_atoms_of_the_ideal_cut_within_A": 3.06, "percent_of_the_bulk's_bonds_lost": 27, "mean_change_in_a_bond's_length_percent": -0.5, "widest_distance_across_between_nuclei_A": 7.3, "percent_of_atoms_that_lost_a_bond": 80, "percent_of_the_conductance_on_those": 92}, "structure_in_r²SCAN": {"repeat_A": [[3.3501, 0.0, 0.0]], "currents'_directions": {"[100]": [1.0, 0.0, 0.0]}, "atoms_A": [["P", 1.675, 4.5, 8.835], ["Nb", 0.0, 4.5, 6.878], ["Nb", 0.0, 2.644, 9.308], ["P", 1.675, 2.798, 5.848], ["Nb", 0.0, 6.356, 9.308], ["P", 1.675, 6.202, 5.848], ["P", 1.675, 0.836, 8.883], ["Nb", 0.0, 1.433, 7.076], ["P", 1.675, 8.164, 8.883], ["Nb", 0.0, 7.567, 7.076]]}, "run_times": ["r²SCAN relaxation of a bulk crystal, in VASP, 2 runs (4 atoms): 45 to 303 s each on 16 vCPUs (AMD EPYC, Intel Xeon).", "r²SCAN bands of a bulk crystal, in VASP (4 atoms): 7,764 s on 32 vCPUs (AMD EPYC).", "PBEsol relaxation of a bulk crystal, in VASP, 2 runs (4 atoms): 20 to 93 s each on 16 vCPUs (AMD EPYC).", "PBEsol bands of a bulk crystal, in VASP (4 atoms): 2,304 s on 32 vCPUs (AMD EPYC).", "RPBE relaxation of a bulk crystal, in VASP, 2 runs (4 atoms): 23 to 115 s each on 16 vCPUs (AMD EPYC).", "RPBE bands of a bulk crystal, in VASP (4 atoms): 3,705 s on 32 vCPUs (AMD EPYC).", "PBEsol bands with spin–orbit coupling of a bulk crystal, in VASP (4 atoms): 16,345 s on 32 vCPUs (Intel Xeon).", "PBEsol relaxation of a wire, in VASP, 2 runs (10 atoms): 299 to 302 s each on 16 vCPUs (AMD EPYC).", "r²SCAN relaxation of a wire, in VASP (10 atoms): 288 s on 16 vCPUs (AMD EPYC).", "r²SCAN single point of a wire, in VASP, 4 runs (10 atoms): 251 to 587 s each on 16 vCPUs (AMD EPYC, Intel Xeon).", "r²SCAN bands of a wire, in VASP (10 atoms): 791 s on 16 vCPUs (AMD EPYC).", "r²SCAN single point of a bulk crystal, in VASP (4 atoms): 280 s on 16 vCPUs (AMD EPYC).", "PBEsol bands of a wire, in VASP (10 atoms): 461 s on 16 vCPUs (AMD EPYC).", "PBEsol single point of a bulk crystal, in VASP (4 atoms): 90 s on 16 vCPUs (AMD EPYC).", "RPBE bands of a wire, in VASP (10 atoms): 1,047 s on 16 vCPUs (Intel Xeon).", "RPBE single point of a bulk crystal, in VASP (4 atoms): 75 s on 16 vCPUs (Intel Xeon).", "PBEsol bands with spin–orbit coupling of a wire, in VASP (10 atoms): 1,752 s on 16 vCPUs (Intel Xeon)."]}